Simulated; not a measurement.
{"formula": "TaWPd6", "space_group": "Pmm2", "property": "electric field gradients and quadrupole couplings", "method": {"name": "r²SCAN", "program": "our DFT code", "known_error": "In our tests on 74 crystals, 83 quadrupole couplings of various elements lay typically 10% from the measured ones, and within 25% four times in five, though small ones can be far off."}, "notes": ["The gradients are for atoms at rest. Vzz is the tensor's principal value of largest size. A coupling is the size of eQVzz/h, for the isotope's tabulated quadrupole moment Q (Stone, IAEA, INDC(NDS)-0833, 2021). A site's number counts its element's sites in the structure's order.", "Spin–orbit coupling is left out, which can move the gradients at and beside Ta and W. In our tests it moved some heavy elements' by next to nothing, and Bi's in Bi₂Se₃ by over half.", "We haven't compared a gradient at W with measurement, so the known error doesn't cover it."], "caution": "Some of these results are doubtful; see the notes after them.", "values": {"sites": {"Ta": {"Vzz_1e21_V_per_m2": 12.4, "asymmetry": 0.15, "isotope": "181Ta", "quadrupole_coupling_size_MHz": 948, "highest_NQR_line_MHz": 203}, "W": {"Vzz_1e21_V_per_m2": 8.97, "asymmetry": 0.53}, "Pd1": {"Vzz_1e21_V_per_m2": 10.5, "asymmetry": 0.55, "Vzz_axis": "along b (towards a neighbouring Ta)", "isotope": "105Pd", "quadrupole_coupling_size_MHz": 167, "highest_NQR_line_MHz": 47.5}, "Pd2": {"Vzz_1e21_V_per_m2": 5.9, "asymmetry": 0.94, "Vzz_axis": "along b (towards a neighbouring W)", "isotope": "105Pd", "quadrupole_coupling_size_MHz": 94.2, "highest_NQR_line_MHz": 25.2}, "Pd3": {"Vzz_1e21_V_per_m2": 0.67, "asymmetry": 0.05, "Vzz_axis": "along its bonds to Pd and Ta", "isotope": "105Pd", "quadrupole_coupling_size_MHz": 10.7, "highest_NQR_line_MHz": 3.21}, "Pd4": {"Vzz_1e21_V_per_m2": -0.5, "asymmetry": 0.08, "Vzz_axis": "at 40° to its shortest bond (to Pd)", "isotope": "105Pd", "quadrupole_coupling_size_MHz": 8.05, "highest_NQR_line_MHz": 2.41}}}, "structure": {"cell": {"a": 4.56, "b": 5.446, "c": 4.833}, "sites": [["Ta", "1a", 0, 0, 0], ["W", "1d", 0.5, 0.5, 0.3148], ["Pd", "1b", 0, 0.5, 0.0087], ["Pd", "1c", 0.5, 0, 0.3145], ["Pd", "2g", 0, 0.2524, 0.495], ["Pd", "2h", 0.5, 0.2525, 0.8203]], "relaxed_in": "r²SCAN", "starting_structure": "a calculated one from the Open Quantum Materials Database"}, "ground_state": {"method": "r²SCAN", "program": "our DFT code", "energy_above_hull_meV_per_atom": 75, "magnetic_order": "none"}, "notes_on_the_results": {"notes": ["At Pd3, a coarser mesh of k-points changes the gradient by 6%.", "At Pd4, a coarser mesh of k-points changes the gradient by 12%.", "By Löwdin's projections, Pd1's d orbitals hold 9.21 electrons, and dxy + dx²−y² − (dxz + dyz)/2 − dz² is +0.04, with z along the axis of Vzz; Pd2's d orbitals hold 9.21 electrons, and dxy + dx²−y² − (dxz + dyz)/2 − dz² is +0.09, with z along the axis of Vzz; Pd3's d orbitals hold 9.21 electrons, and dxy + dx²−y² − (dxz + dyz)/2 − dz² is −0.02, with z along the axis of Vzz. These counts move charge from anions to cations, so they compare only between sites with like neighbours, and to about 0.03 electron. A positive imbalance makes Vzz more positive, but uneven p orbitals, which aren't counted, often outweigh it.", "The gradient at Pd1, Pd2, Pd3 and Pd4 is what is left of large parts that cancel. In our repeats of gradients over 0.3 × 10²¹ V/m² that passed our other checks, our DFT code's and VASP's sizes differed by over a quarter at 3 of 36 sites of Pd and 12 of 55 of Pt.", "At Ta and W, a coarser mesh of k-points may change the gradient by up to a quarter, or by 0.04 × 10²¹ V/m² where it is small.", "Where the asymmetry is near 1, Vzz's sign and axis say little."]}, "run_times": {"this_property": ["Our DFT code, r²SCAN single point with electric field gradients, 2 runs (8 atoms): 21 s (1,540 k-points) and 46 s (3,380 k-points) on 16 vCPUs (AMD EPYC).", "Our DFT code, r²SCAN single point (8 atoms, 700 k-points): 54 s on 4 vCPUs (AMD EPYC).", "Together these used 21 vCPU-minutes."]}}